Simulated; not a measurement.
{"formula": "Y4AuInO", "space_group": "Cmcm", "property": "optical response and colour of a metal", "method": {"name": "r²SCAN", "program": "dft", "known_error": "In our tests on 21 metals, its reflectance near 633 nm missed the measured one by 4 percentage points in the median, but by 19 to 28 in copper, TiN and AuAl₂, and in an earlier test by 38 in VN."}, "notes": ["The spectrum is that of independent particles, without local fields or spin–orbit coupling. The free electrons' damping isn't calculated, but taken as 0.1 eV. The transitions between bands are smeared by 0.1 eV, and their lifetimes, which would smooth peaks and dips, are left out.", "A reflectance is a flat surface's at normal incidence, and the colour is that of its mirror reflection in daylight. They and ε are means over polarisations. The film is free-standing and has that mean ε, and the sunlight is AM1.5G. The sphere is far smaller than the wavelength, and a value for a range is a mean over photon energy."], "caution": "Some of these results are doubtful; see the notes after them.", "structure": {"cell": {"a": 6.633, "b": 15.203, "c": 6.645}, "sites": [["Y", "4c", 0, 0.0621, 0.25], ["Y", "4c", 0, 0.4179, 0.25], ["Y", "8d", 0.25, 0.25, 0], ["Au", "4c", 0, 0.8774, 0.25], ["In", "4c", 0, 0.6159, 0.25], ["O", "4c", 0, 0.2579, 0.25]], "relaxed_in": "r²SCAN", "starting_structure": "a calculated one from the Alexandria database"}, "values": {"unscreened_plasma_energy_of_free_electrons_eV": null, "polarisation_of_plasmon_and_onset": "none, as they are those of the mean ε", "lowest_plasmon_eV": null, "interband_onset_eV": null, "reflectance_percent": {"450 nm": 46, "550 nm": 51, "633 nm": 54, "650 nm": 55}, "permittivity_at_633_nm": {"ε1": -2.0, "ε2": 18}, "interband_ε2": {"0.5 eV": 13, "0.75 eV": 33, "1 eV": 34, "1.25 eV": 28, "1.5 eV": 28, "2 eV": 18, "3 eV": 7.3, "5 eV": 4.9}, "plasmonic_quality_−ε1/ε2_at_633_nm": 0.11, "colour_CIELAB": {"L*": 77, "a*": 0, "b*": 6, "C*": 6}, "sunlight_absorbed_by_an_opaque_piece_percent": 47, "daylight_through_a_10_nm_film_percent": 30, "width_of_hyperbolic_range_eV": 0.0, "absorption_of_a_small_sphere_in_water_um2_per_um3": {"400 to 700 nm": 22, "700 to 1350 nm": 4.7}, "mean_interband_ε2_from_800_to_2500_nm": 29}, "ground_state": {"method": "r²SCAN", "program": "dft", "energy_above_hull_meV_per_atom": 83, "magnetic_order": "none"}, "notes_on_the_results": {"notes": ["In this method it is a semimetal, whose few free carriers depend on how the Fermi level is smeared. Their plasma energy comes out about 1.3 eV (1.4 along a, 1.0 along b and 1.3 along c), which is too rough to count as a value, and the plasmon gets none either.", "Up to 8 eV, the mean ε₂ of the transitions between bands has a local peak of 38 at 0.9 eV. It is already over 1 at 0.3 eV, the lowest energy that is looked at, so no onset is given.", "At 633 nm, depending on the polarisation, it reflects 52% along a, 57% along b and 54% along c, a contrast of 4 points by the unrounded values.", "Between 0.5 and 5 eV, a small sphere of it in water absorbs with its most prominent peak at 3.04 eV, where its cross-section for each volume is 40 μm² per μm³ and ε is −3.5 + 7.7i for the polarisation that absorbs most. By 5 eV that cross-section has risen further, to 56. The sphere's plasmon needs ε₁ near −3.5 and a small ε₂.", "From 5.32 eV to 6.10 eV, ε₁ is negative for one polarisation and positive for another, and that is the widest of several such stretches. But to count as hyperbolic it has to be larger in size than ε₂ in both, and no such range is 0.05 eV wide. Within that stretch it comes nearest at 5.44 eV, where ε is 0.25 + 6.5i along a, 2.0 + 5.1i along b and −0.35 + 5.4i along c."]}, "run_times": {"this_property": ["r²SCAN single point with independent-particle optics (14 atoms, 200 k-points, 100-point k-mesh for the optics, 217 bands, k·p interpolation between the k-points): 2.5 min on 4 vCPUs (AMD EPYC)."]}}